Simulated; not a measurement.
{"formula": "Sr6CuGa", "space_group": "Amm2", "property": "relaxed structure and formation energy", "method": {"name": "r²SCAN", "program": "dft", "known_error": "On alloys and other crystals with few anions or none in our tests, it missed measured formation enthalpies by 0.05 eV per atom and volumes by 1.5% on average. Its competing phases and elements may have used any of our builds. Put on one zero, their energies agreed within 0.13 meV per atom in nine of ten, but about one magnetic run in fifty ended in another state."}, "notes": ["The hull is built from a list of measured and predicted phases of these elements, in the same method. Most of those were relaxed by a learned potential and then loosely by DFT, which in a few left the potential's cell as it was.", "In our tests the cohesive energies of 22 transition metals missed by 0.4 eV per atom on average, and a compound carries its elements' errors in proportion.", "The states at the Fermi level are averaged over about 0.1 eV.", "A label such as Sr1 counts that element's sites, in the structure's order.", "The formation energy is relative to fcc Sr (ferromagnetic in r²SCAN, unlike the real metal; the moments lower that metal by about 8 meV per Sr atom), fcc Cu and α-Ga.", "Our list of phases has no other structure of this formula, so none was compared.", "r²SCAN can give a metal moments that are too large, or that the real one lacks, and can choose the wrong order."], "caution": "Some of these results are doubtful; see the notes after them.", "structure": {"cell": {"a": 4.299, "b": 11.784, "c": 14.671}, "sites": [["Sr", "2a", 0, 0, 0], ["Sr", "2b", 0.5, 0, 0.2441], ["Sr", "4d", 0, 0.1829, 0.7514], ["Sr", "4e", 0.5, 0.1774, 0.4989], ["Cu", "2a", 0, 0, 0.5936], ["Ga", "2b", 0.5, 0, 0.6663]], "relaxed_in": "r²SCAN", "before_relaxation": {"source": "a calculated one from the Alexandria database", "space_group": "Amm2", "cell": {"a": 4.33, "b": 11.832, "c": 14.141}, "sites": [["Sr", "2a", 0, 0, 0], ["Sr", "2b", 0.5, 0, 0.2502], ["Sr", "4d", 0, 0.1919, 0.7562], ["Sr", "4e", 0.5, 0.1779, 0.5088], ["Cu", "2a", 0, 0, 0.6001], ["Ga", "2b", 0.5, 0, 0.6864]]}}, "values": {"formation_energy_eV_per_atom": -0.068, "energy_above_hull_meV_per_atom": 80, "cohesive_energy_eV_per_atom": 2.26, "band_gap_eV": 0.0, "states_at_fermi_level_per_eV_per_atom": 0.68, "unenhanced_sommerfeld_coefficient_mJ_per_K2_per_mol_of_atoms": 1.6, "density_g_per_cm3": 2.94, "volume_Å3_per_atom": 46.45, "magnetic_order": "ferromagnetic", "kind_of_order_is_decided_in_this_method": false, "net_moment_μB_per_formula_unit": 0.55, "dimensions_of_bonding": 3, "is_polar": true, "nearest_neighbours_Å": {"Cu–Ga": 2.4, "Sr–Cu": 3.16, "Sr–Ga": 3.23, "Sr–Sr": 4.18}, "neighbours": {"Sr1": "10 Sr at 4.18 to 4.37 Å", "Sr2": "10 Sr at 4.18 to 4.31 Å", "Sr3": "1 Cu at 3.16 Å, 2 Ga at 3.29 Å and 8 Sr at 4.24 to 4.31 Å", "Sr4": "1 Ga at 3.23 Å, 2 Cu at 3.30 Å and 8 Sr at 4.18 to 4.37 Å", "Cu": "2 Ga at 2.40 Å (127° apart) and 6 Sr (2 at 3.16 and 4 at 3.30 Å)", "Ga": "2 Cu at 2.40 Å (127° apart) and 6 Sr (2 at 3.23 and 4 at 3.29 Å)"}, "lowest_mixture_of_other_formulas": [{"formula": "Sr", "share_of_atoms": 0.482}, {"formula": "Sr8Ga7", "space_group": "P2_13", "share_of_atoms": 0.268, "formation_energy_eV_per_atom": -0.481, "structure_is_from": "the Materials Project"}, {"formula": "SrCu", "space_group": "P6_3/mmc", "share_of_atoms": 0.25, "formation_energy_eV_per_atom": -0.076, "structure_is_from": "the Materials Project"}], "energy_above_that_mixture_meV_per_atom": 80}, "notes_on_the_results": {"notes": ["DFT reaches this structure both by itself and after a learned potential has taken the relaxation's first steps. No distortion of lower symmetry was looked for, except any that an order of spins or orbitals brings, so the crystal may be unstable against one.", "In a separate calculation of its elastic constants at 0 K, a strain lowered the structure's energy, so it came out mechanically unstable. These values are for it undistorted.", "The magnetic order is undecided, since no order with opposed spins was tried."]}, "run_times": {"relaxation_and_ground_state": ["The learned potential PET-MAD, first guess at the structure, which DFT may not use (8 atoms): 17 s on 4 vCPUs (AMD EPYC).", "r²SCAN single point, 5 runs (8 atoms): from 27 s (90 k-points, light settings) to 3.0 min (90 k-points, spin-polarised, light settings) on 4 vCPUs (Intel Xeon), summing to 7.8 min.", "r²SCAN relaxation, 5 runs (8 atoms): from 11 s (120 k-points, 6 steps) to 3.8 min (288 k-points, spin-polarised, 6 steps) on 16 vCPUs, summing to 5.6 min.", "r²SCAN single point with band energies (8 atoms, 288 k-points, bands at 118 k-points, spin-polarised): 4.8 min on 16 vCPUs (Intel Xeon).", "Together these used 3.3 vCPU-hours."]}}